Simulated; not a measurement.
{"formula": "Ni2Pd9Ag", "space_group": "P4/mmm", "property": "relaxed structure and formation energy", "method": {"name": "r²SCAN", "program": "dft", "known_error": "On magnetic metals in our tests, it missed measured formation enthalpies by 0.08 eV per atom and volumes by 2% on average. Its competing phases and elements may have used any of our builds. Put on one zero, their energies agreed within 0.13 meV per atom in nine of ten, but about one magnetic run in fifty ended in another state."}, "notes": ["A learned potential took the relaxation's first steps, and DFT finished it. No distortion of lower symmetry was looked for, except any that an order of spins or orbitals brings, so the crystal may be unstable against one.", "The hull is built from a list of measured and predicted phases of these elements, in the same method. Most of those were relaxed by a learned potential and then loosely by DFT, which in a few left the potential's cell as it was.", "In our tests the cohesive energies of 22 transition metals missed by 0.4 eV per atom on average, and a compound carries its elements' errors in proportion.", "The states at the Fermi level are averaged over about 0.1 eV.", "A label such as Pd1 counts that element's sites, in the structure's order.", "The formation energy is relative to ferromagnetic fcc Ni, fcc Pd (ferromagnetic in r²SCAN, unlike the real metal; the moments lower that metal by about 10 meV per Pd atom) and fcc Ag.", "Our list of phases has no other structure of this formula, so none was compared.", "r²SCAN can give a metal moments that are too large, or that the real one lacks, and can choose the wrong order."], "caution": "Some of these results are doubtful; see the notes after them.", "values": {"formation_energy_eV_per_atom": 0.004, "energy_above_hull_meV_per_atom": 31, "cohesive_energy_eV_per_atom": 4.09, "band_gap_eV": 0.0, "states_at_fermi_level_per_eV_per_atom": 0.95, "unenhanced_sommerfeld_coefficient_mJ_per_K2_per_mol_of_atoms": 2.23, "density_g_per_cm3": 11.23, "volume_Å3_per_atom": 14.58, "magnetic_order": "ferromagnetic", "kind_of_order_is_decided_in_this_method": false, "net_moment_μB_per_formula_unit": 4.66, "dimensions_of_bonding": 3, "is_polar": false, "nearest_neighbours_Å": {"Ni–Pd": 2.68, "Pd–Pd": 2.7, "Pd–Ag": 2.75}, "neighbours": {"Ni": "12 Pd (4 at 2.68, 4 at 2.72 and 4 at 2.75 Å) [cuboctahedron]", "Pd1": "4 Ag at 2.75 Å and 8 Pd at 2.82 Å [cuboctahedron]", "Pd2": "8 Pd (4 at 2.70 and 4 at 2.75 Å) and 4 Ni at 2.72 Å [cuboctahedron]", "Pd3": "8 Pd at 2.70 Å and 4 Ni at 2.75 Å [cuboctahedron]", "Pd4": "2 Ni at 2.68 Å, 8 Pd (2 at 2.70, 4 at 2.75 and 2 at 2.82 Å) and 2 Ag at 2.82 Å [cuboctahedron]", "Ag": "12 Pd (4 at 2.75 and 8 at 2.82 Å) [cuboctahedron]"}, "shortest_distances_of_other_pairs_Å": {"Ni–Ni": 3.81, "Ag–Ag": 3.88, "Ni–Ag": 3.9}, "lowest_mixture_of_other_formulas": [{"formula": "NiPd3", "space_group": "P4/mmm", "share_of_atoms": 0.667, "formation_energy_eV_per_atom": -0.023, "structure_is_by_analogy": true}, {"formula": "PdAg", "space_group": "R-3m", "share_of_atoms": 0.167, "formation_energy_eV_per_atom": -0.076, "structure_is_from": "the Materials Project"}, {"formula": "Pd", "share_of_atoms": 0.167}], "energy_above_that_mixture_meV_per_atom": 31}, "structure": {"cell": {"a": 3.883, "c": 11.605}, "sites": [["Ni", "2g", 0, 0, 0.3357], ["Pd", "1c", 0.5, 0.5, 0], ["Pd", "2e", 0, 0.5, 0.5], ["Pd", "2h", 0.5, 0.5, 0.338], ["Pd", "4i", 0, 0.5, 0.1762], ["Ag", "1a", 0, 0, 0]], "relaxed_in": "r²SCAN", "before_relaxation": {"source": "a calculated one from the Alexandria database", "space_group": "P4/mmm", "cell": {"a": 3.919, "c": 11.7}, "sites": [["Ni", "2g", 0, 0, 0.3386], ["Pd", "1c", 0.5, 0.5, 0], ["Pd", "2e", 0, 0.5, 0.5], ["Pd", "2h", 0.5, 0.5, 0.3382], ["Pd", "4i", 0, 0.5, 0.1765], ["Ag", "1a", 0, 0, 0]]}}, "notes_on_the_results": {"notes": ["Opposed spins lay about as low or lower in the rougher runs, and that order may not have been relaxed in the structure by which parallel spins then gained, so the kind of order isn't decided.", "A distortion to a lower symmetry strains the crystal by up to 0.4% and shifts atoms by up to 0.02 Å, which is averaged out in the structure that is given."]}, "run_times": {"relaxation_and_ground_state": ["The learned potential PET-OMat, first guess at the structure, which DFT may not use (12 atoms): 8 s on 4 vCPUs (AMD EPYC).", "r²SCAN single point, 4 runs (12 atoms, spin-polarised): from 43 s (50 k-points) to 2.0 min (256 k-points, light settings) on 4 vCPUs (Intel Xeon), summing to 5.7 min.", "r²SCAN single point, 10 runs (spin-polarised): from 27 s (24 atoms, 128 k-points, light settings) to 18 min (12 atoms, 486 k-points) on 16 vCPUs (Intel Xeon), summing to 25 min.", "r²SCAN relaxation (12 atoms, 256 k-points, spin-polarised, 5 steps): 1.7 min on 16 vCPUs (Intel Xeon).", "r²SCAN single point (12 atoms, 256 k-points, light settings): 18 s on 4 vCPUs (Intel Xeon).", "r²SCAN single point, 8 runs (spin-polarised): from 49 s (24 atoms, 128 k-points, light settings) to 5.8 min (48 atoms, 162 k-points) on 16 vCPUs (Intel Xeon), summing to 18 min.", "r²SCAN relaxation, 4 runs (48 atoms, spin-polarised): from 2.5 min (60 k-points, 5 steps) to 13 min (162 k-points, 5 steps) on 16 vCPUs (Intel Xeon), summing to 33 min.", "r²SCAN single point with band energies (48 atoms, 162 k-points, bands at 84 k-points, spin-polarised): 7.8 min on 16 vCPUs (Intel Xeon).", "Together these used 23 vCPU-hours."]}}